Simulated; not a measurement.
{"formula": "Sc2AlGe", "space_group": "P2_1/m", "property": "optical response and colour of a metal", "method": {"name": "r²SCAN", "program": "dft", "known_error": "In our tests on 21 metals, its reflectance near 633 nm missed the measured one by 4 percentage points in the median, but by 19 to 28 in copper, TiN and AuAl₂, and in an earlier test by 38 in VN."}, "notes": ["The spectrum is that of independent particles, without local fields or spin–orbit coupling. The free electrons' damping isn't calculated, but taken as 0.1 eV. The transitions between bands are smeared by 0.1 eV, and their lifetimes, which would smooth peaks and dips, are left out.", "A reflectance is a flat surface's at normal incidence, and the colour is that of its mirror reflection in daylight. They and ε are means over polarisations. The film is free-standing and has that mean ε, and the sunlight is AM1.5G. The sphere is far smaller than the wavelength, and a value for a range is a mean over photon energy. The dip is the lowest clear local minimum from 390 to 750 nm, and its place is only rough.", "The lowest plasmon is taken as the first energy at which ε₁ rises through zero with an ε₂ under 2, or under 5 if that zero is sharp. The strongest peak of energy loss can lie far higher. Over 8 eV ε₁ often grazes zero, so the plasmon can be many eV wide, and another zero could have counted. Its energy hasn't been tested against measurement."], "values": {"unscreened_plasma_energy_of_free_electrons_eV": 3.21, "least_unscreened_plasma_energy_over_polarisations_eV": 1.93, "polarisation_of_plasmon_and_onset": "in the direction in which the crystal conducts best", "lowest_plasmon_eV": 15.05, "interband_onset_eV": null, "reflectance_percent": {"450 nm": 45, "550 nm": 46, "633 nm": 43, "650 nm": 43}, "permittivity_at_633_nm": {"ε1": 6.3, "ε2": 14}, "dip_in_reflectance": {"wavelength_nm": 740, "reflectance_percent": 41}, "interband_ε2": {"0.5 eV": 40, "0.75 eV": 31, "1 eV": 19, "1.25 eV": 16, "1.5 eV": 13, "2 eV": 14, "3 eV": 12, "5 eV": 12}, "colour_CIELAB": {"L*": 73, "a*": -3, "b*": 0, "C*": 3}, "sunlight_absorbed_by_an_opaque_piece_percent": 51, "daylight_through_a_10_nm_film_percent": 29, "width_of_hyperbolic_range_eV": 0.0, "absorption_of_a_small_sphere_in_water_um2_per_um3": {"400 to 700 nm": 15, "700 to 1350 nm": 8.1}, "mean_interband_ε2_from_800_to_2500_nm": 23}, "structure": {"cell": {"a": 5.51, "b": 3.82, "c": 7.972, "beta": 107.43}, "sites": [["Sc", "2e", 0.1939, 0.25, 0.4235], ["Sc", "2e", 0.7145, 0.25, 0.9352], ["Al", "2e", 0.6238, 0.25, 0.2925], ["Ge", "2e", 0.1327, 0.25, 0.7944]], "relaxed_in": "r²SCAN", "starting_structure": "a calculated one from the Alexandria database"}, "ground_state": {"method": "r²SCAN", "program": "dft", "energy_above_hull_meV_per_atom": 83, "magnetic_order": "none"}, "notes_on_the_results": {"notes": ["The free electrons' plasma energy is 3.21 eV (4.5 along b, 2.7 at 12° from a and 1.9 at 29° from c). The plasmon is given for light polarised in the direction in which the crystal conducts best. That polarisation's ε₁ first rises through zero at 1.07 eV, but with an ε₂ of 11 that is too damped to count as a plasmon. The lowest zero that is sharp, or has little loss, is the plasmon at 15.05 eV.", "Up to 8 eV, the mean ε₂ of the transitions between bands has local peaks of 16 at 2.2 eV and 12 at 4.7 eV. For light polarised in the direction in which the crystal conducts best, the ε₂ of the transitions between bands is already over 1 at 0.3 eV, the lowest energy that is looked at, so no onset is given. A clear window, in which it stays under 1 just above the plasmon, is looked for only where the plasmon lies under 5 eV.", "At 633 nm, depending on the polarisation, the reflectance runs from 40 to 45%, a contrast of 5 points.", "The absorption of a small sphere of it in water has no strong, clear peak between 0.5 and 5 eV, but rises to 42 μm² per μm³ by 5 eV. The sphere's plasmon needs ε₁ near −3.5 and a small ε₂.", "From 0.34 eV to 1.41 eV, ε₁ is negative for one polarisation and positive for another, and that is the widest of several such stretches. But to count as hyperbolic it has to be larger in size than ε₂ in both, and no such range is 0.05 eV wide. Within that stretch it comes nearest at 0.80 eV, where ε is −20 + 14i along b and 11 + 30i at 39° from c."]}, "run_times": {"this_property": ["r²SCAN single point with independent-particle optics (8 atoms, 378 k-points, 189-point k-mesh for the optics, 109 bands, k·p interpolation between the k-points): 1.7 min on 4 vCPUs (Intel Xeon)."]}}